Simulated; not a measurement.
{"formula": "Y5Sn2Bi2", "space_group": "Cmce", "property": "magnetic moments under pressure", "method": {"name": "r²SCAN+rVV10, from cells of slightly less and more volume with the shape and atoms relaxed, at 0 K", "program": "dft", "known_error": "In our tests of r²SCAN on three strongly magnetic metals, the net moment's fall with pressure was within 12% of the measured one in two of them, but three times too small in YFe₂, and in 29 crystals whose d ln m/d ln V was 1 or more, another meta-GGA found no magnetic order in half, and typically differed by a factor of two in the rest."}, "notes": ["The values leave out spin–orbit coupling."], "caution": "The crystal's structure or ground state is in some doubt; see the notes after the results.", "structure": {"cell": {"a": 15.496, "b": 8.191, "c": 8.211}, "sites": [["Y", "4a", 0, 0, 0], ["Y", "16g", 0.132, 0.1642, 0.3366], ["Sn", "8f", 0, 0.1378, 0.6371], ["Bi", "8d", 0.2039, 0, 0]], "relaxed_in": "r²SCAN+rVV10", "starting_structure": "a calculated one from the Open Quantum Materials Database"}, "values": {"log_moment_slope_with_log_volume": 0.4, "hydrostatic_bulk_modulus_GPa": 61.8}, "ground_state": {"method": "r²SCAN+rVV10", "program": "dft", "energy_above_hull_meV_per_atom": 7, "magnetic_order": "ferromagnetic", "kind_of_order_is_decided_in_this_method": false}, "notes_on_the_results": {"notes": ["With 2% less and more volume (steps of 0.02 in ln V), and the shape and atoms relaxed, in the same magnetic order, the pressure changes by +1.29 and −1.18 GPa, which is a bulk modulus of 61.8 GPa. Each 1% of volume changes a by 0.27%, b by 0.37% and c by 0.37%.", "The integral of the spin density's size, which is 0.14 μB per atom, changes by −1.09% when squeezed and by +0.50% when stretched, so d ln m/d ln V is 0.40. The net moment changes by −0.004 and −0.005 μB per formula unit.", "The remaining notes are on the crystal's structure and ground state.", "The magnetic order is undecided, since the lowest states are too close to rank with confidence. DFT often gives a metal weak moments that the real one lacks, so this one's may not be real."]}, "run_times": {"this_property": ["r²SCAN+rVV10 relaxation in a fixed cell, 6 runs (18 atoms, 200 k-points, spin-polarised): from 52 s to 5.6 min (both of those: 3 steps) on 16 vCPUs, summing to 19 min."]}}